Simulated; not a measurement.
{"formula": "CaMnF5", "space_group": "C2/c", "property": "orbital make-up of the electronic states", "method": {"name": "r²SCAN+U (U = 1.7 eV on Mn), with Löwdin's projections of the states", "program": "our DFT code", "known_error": "In our tests on eleven compounds of Cr to Ni, VASP's U, which acts on other orbitals than our DFT code's, gave the d states 1 to 9 points more of the valence edge, in one made the lowest empty state another band's, and moved the d states' centre up by up to 0.4 eV and the anion's p down by up to 0.6 in the five where those were compared, while another choice of orbitals often changes a share by 10 to 60% of itself."}, "notes": ["Our DFT code projects the states on free atoms' orbitals, made orthogonal by Löwdin's method, and our own script averages over energy, so counts and shares are approximate.", "A shell's centre is the mean energy of the middle 80% of its filled states, over all its element's atoms, and its marks are the means around their 10% and 90% points. Its count includes its share of the bonds, so a formally empty shell has one too.", "What a shell has below the lowest energy that is counted, as in the 2s bands of N, O and F, is left out, so its count can be short.", "Energies are from the valence-band top, and states are counted down to −12 eV. A shell may have gaps between its marks, so its centre is a mean and needn't be a level. Weight in a distant band can pull a mark far out, and the centre too.", "The U lowers the filled states of the shell that it acts on and raises the empty ones, so these figures depend on its size.", "The shares of the highest filled and the lowest empty state are means over any states that are degenerate with them. Those within 0.3 eV can differ, since a flatter band nearby can outweigh that state.", "The rest of the states lies in shells that aren't named, such as most elements' outer s, or in no orbital, as between the atoms. Most metals' empty p shells aren't projected on, so their neighbours' counts and shares take in part of that weight.", "The empty d shell of Ca is projected on for the shares, and not for the counts.", "The d shell of Ca is wide enough to take in part of the neighbours' states, so its weight in the filled states can be too high.", "The remaining notes are on the crystal's structure and ground state.", "In our tests on five chlorides and bromides, the gap in r²SCAN with a U was up to 1.5 eV too narrow. We have tested no fluoride, whose gap may be several eV too narrow.", "r²SCAN+U can choose the wrong magnetic order, or give one to a crystal that really has none."], "caution": "The crystal's structure or ground state is in some doubt; see the notes after the results.", "values": {"filled_shells": {"Mn 3d": {"electrons_per_atom": 4.7, "centre_eV": -3.56, "lower_mark_eV": -5.6, "upper_mark_eV": -0.7}, "F 2p": {"electrons_per_atom": 5.7, "centre_eV": -3.63, "lower_mark_eV": -5.4, "upper_mark_eV": -2.3}}, "shares_within_0.3_eV_of_the_valence_band_top_percent": {"Mn 3d": 57, "F 2p": 39, "Ca 3d": 1, "the rest": 4}, "shares_within_0.3_eV_of_the_conduction_band_bottom_percent": {"Mn 3d": 65, "F 2p": 29, "Ca 3d": 1, "the rest": 5}, "shares_of_the_highest_filled_state_percent": {"Mn 3d": 54, "F 2p": 42, "Ca 3d": 1, "the rest": 3}, "shares_of_the_lowest_empty_state_percent": {"Mn 3d": 66, "F 2p": 27, "Ca 3d": 1, "the rest": 6}}, "structure": {"cell": {"a": 9.009, "b": 6.376, "c": 7.877, "beta": 116.19}, "sites": [["Ca", "4e", 0, 0.4552, 0.25], ["Mn", "4a", 0, 0, 0], ["F", "4e", 0, 0.0946, 0.25], ["F", "8f", 0.0104, 0.2971, 0.9682], ["F", "8f", 0.2253, 0.0163, 0.6167]], "relaxed_in": "r²SCAN+U (U = 1.7 eV on Mn)", "starting_structure": "a calculated one from the Materials Project"}, "ground_state": {"method": "r²SCAN+U", "program": "our DFT code", "energy_above_hull_meV_per_atom": 0, "magnetic_order": "antiferromagnetic"}, "notes_on_the_results": {"notes": ["The remaining notes are on the crystal's structure and ground state.", "The electrons with a U may settle in several states, and this is the lowest that a search found in this cell."]}, "run_times": {"this_property": ["Our DFT code, r²SCAN+U single point with density of states, 2 runs (14 atoms, 6×6×6 k-mesh, 12×12×12 k-mesh for the density of states, spin-polarised): 2.3 to 3.1 min each on 16 vCPUs (AMD EPYC).", "Of these, the runs added for the analysis of the shells used 37 vCPU-minutes.", "Of these, the runs added for the analysis of the band edges used 50 vCPU-minutes."]}}